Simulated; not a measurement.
{"material": "amorphous SiO₂/largely crystalline HfO₂ with an oxide layer of 75% Ba and 25% Sc", "family": "dipole layers between amorphous silica and largely crystalline hafnia", "design": {"dopant": "Ba", "codopant": "Sc", "share": 25}, "added_cations_1e14_per_cm2": {"Ba": 5.44, "Sc": 1.81}, "method": "Learned potentials made this structure. NEP89 quenched the two films, and PET-MAD relaxed them, and then, with every mass set to 25 u, melted the middle of the stack at 5000 K, held it at 3200 K for 4.5 ps, cooled it to 1400 K in 9 ps and then to 100 K, and relaxed it. r²SCAN at 500 eV (PAW, Γ point, dipole correction) then relaxed it for up to 12 steps, towards 0.12 eV/Å. Atoms tagged 0 stayed where the potentials put them, and those tagged 2 moved as one body. The undoped stacks' and crystalline oxides' values were calculated beforehand in the DFT code, with the same PAW files. A threshold shift is the vacuum step of a blank, which is the same stack with a layer of HfO₂, less this stack's.", "check_against_measurements": "This method missed its check: for six elements, differences between mean shifts were 0.32 V off, where 0.25 was allowed and predicting no change gives 0.44. That supports a large change's direction, and not its size. The other quantities are unchecked. No measured shift was compared for Ba. Measured with Sc alone, in other stacks: −0.05 V for a whole film of its oxide, with fixed charge taken out (Adachi et al., ECS Transactions 11(4), 157, 2007).", "limits": "There is no silicon channel, gate metal or fixed charge, and the layer was put at the interface by hand. The potentials have no explicit long-range electrostatics. PET-MAD's energies favour large dipoles more than r²SCAN's do, so it probably exaggerates differences between layers. The slab's free faces can set its gap. The melt's height is fixed by an assumed volume for each oxide, which the added thickness mostly repeats.", "note": "This is one small glass. Its step scatters from glass to glass by 0.6 to 1.2 V, depending on the layer, so only the mean of many is a prediction. A state's shares are as the DFT code divides it among the atoms, and another division would give other shares.", "zero_of_the_shifts": "The blank only adds HfO₂ to HfO₂, which should shift nothing, yet its vacuum step lies 0.26 ± 0.05 V from that of the stack with no layer, for an unknown cause. So the zero of these shifts is unsure by about that much, and those from the blank were mostly more negative than the measured ones.", "threshold_shift_of_all_cells_V": {"mean": -1.13, "standard_error": 0.088, "cells": 126, "mean_from_the_stack_with_no_layer": -0.873}, "r2SCAN": {"vacuum_step_hafnia_less_silica_eV": -0.615, "slab_gap_eV": 4.301, "highest_filled_state_shares": {"Si": 0.0, "O": 0.94, "Hf": 0.04, "Ba": 0.02, "Sc": 0.0}, "lowest_empty_state_shares": {"Si": 0.0, "O": 0.4, "Hf": 0.59, "Ba": 0.0, "Sc": 0.0}, "threshold_shift_V": -0.928, "largest_force_left_eV_per_angstrom": 0.116, "dopants": {"Ba": {"effective_coordination_number": 5.4, "oxygen_bond_angstrom": 2.724, "share_of_its_oxygens_on_Si": 0.56, "share_of_its_oxygens_on_Hf": 0.4}, "Sc": {"effective_coordination_number": 4.77, "oxygen_bond_angstrom": 2.037, "share_of_its_oxygens_on_Si": 0.1, "share_of_its_oxygens_on_Hf": 0.8}}, "Si_O_Si_bridges": 45, "oxygens_on_one_Si": 6, "O_O_bonds": 0}, "structure_from_the_learned_potentials": {"cell_angstrom": [10.5, 10.5, 29.0], "elements": "Si O Si Si Si O O O O Si O O Si O O O O O Si O O Si O O Si Si O Si O Si O O O O Si O O Si O Si O O O Si Si O Si Si Si O Si O O O Si O O O O O O O O Si O O O O O Si O O Hf O Hf O O O O O O Hf O O O Hf Hf O Hf O O Hf Hf Hf O O Hf O Hf O O Hf Hf Hf O Hf O O O Hf O O Hf Hf Hf O O O O O O Hf O O Hf O O O O O O O O O O Hf O O Hf Hf O O O O Ba O Ba Ba O Sc Ba O O O O Ba Ba O O O Sc", "tags": "00001001110001000001110011011001110110111000011011000011100110111100100022121212221221212222211121112112212222112212212112211122222111111211111111111111111111111", "positions_angstrom": [[8.664, 9.329, 6.067], [10.185, 8.838, 6.006], [7.684, 6.596, 5.92], [7.259, 2.282, 8.346], [8.932, 8.403, 10.942], [2.057, 10.131, 5.988], [5.978, 1.662, 7.552], [0.325, 5.767, 12.322], [4.769, 7.444, 11.712], [2.796, 2.367, 8.903], [9.453, 3.037, 5.073], [3.985, 9.291, 7.463], [4.941, 5.082, 6.093], [10.215, 0.237, 9.324], [10.035, 4.465, 7.322], [1.264, 8.725, 8.051], [8.048, 9.364, 7.587], [1.68, 3.224, 8.119], [7.469, 8.053, 8.386], [3.396, 9.496, 12.513], [3.621, 7.278, 9.316], [1.845, 9.998, 12.236], [6.226, 5.941, 5.577], [8.746, 0.332, 5.456], [5.238, 4.36, 8.991], [4.029, 6.467, 10.658], [8.416, 2.32, 7.23], [9.093, 0.83, 10.426], [4.18, 3.18, 9.072], [5.539, 1.998, 6.006], [4.389, 0.881, 5.736], [8.626, 5.332, 17.023], [10.27, 8.157, 10.066], [7.734, 1.312, 9.549], [3.386, 0.126, 6.777], [2.42, 1.95, 10.386], [0.679, 4.884, 9.833], [2.026, 5.938, 5.94], [8.751, 9.963, 11.296], [4.788, 9.134, 11.697], [6.745, 3.694, 9.031], [6.88, 1.986, 5.083], [7.811, 8.13, 5.318], [4.512, 8.522, 8.764], [0.859, 4.606, 8.236], [9.282, 2.016, 11.447], [2.685, 2.318, 11.953], [1.22, 8.806, 6.43], [1.316, 4.987, 11.327], [5.104, 5.271, 10.328], [9.922, 4.499, 5.693], [8.8, 5.603, 5.298], [1.813, 5.718, 7.541], [5.887, 7.891, 8.245], [9.399, 6.112, 13.039], [1.73, 3.654, 12.129], [5.972, 9.621, 12.601], [4.932, 5.23, 7.696], [3.539, 5.602, 5.475], [1.717, 9.727, 10.619], [1.883, 1.081, 12.708], [0.9, 5.006, 5.177], [4.73, 9.488, 10.084], [0.653, 9.38, 9.443], [7.724, 7.965, 9.958], [8.856, 7.47, 12.246], [4.967, 3.49, 5.782], [1.839, 7.519, 5.687], [0.89, 9.264, 13.26], [8.409, 1.913, 5.659], [7.998, 6.759, 7.534], [3.024, 1.074, 8.021], [6.2, 5.286, 22.401], [7.312, 3.537, 22.111], [4.493, 0.116, 19.7], [10.033, 0.034, 21.913], [0.635, 3.524, 18.205], [7.642, 1.788, 23.925], [8.734, 5.093, 19.858], [4.833, 1.784, 23.877], [10.032, 3.53, 21.909], [3.536, 0.034, 23.5], [3.445, 5.269, 19.906], [2.063, 0.033, 22.108], [7.313, 0.039, 22.111], [2.131, 8.861, 17.789], [0.948, 1.784, 22.39], [5.967, 5.307, 20.276], [0.95, 8.784, 22.393], [2.391, 8.785, 23.923], [2.391, 1.786, 23.916], [8.788, 3.534, 23.498], [0.95, 5.283, 22.391], [10.026, 3.517, 19.86], [0.745, 0.038, 18.222], [5.945, 1.781, 20.237], [6.201, 8.788, 22.399], [5.881, 0.168, 18.163], [9.954, 6.917, 19.87], [5.834, 6.882, 18.238], [4.784, 0.037, 21.917], [4.46, 7.016, 19.789], [2.026, 5.218, 18.301], [8.787, 0.036, 23.5], [7.644, 5.285, 23.927], [2.031, 1.828, 18.179], [10.085, 1.785, 23.869], [4.834, 5.285, 23.876], [2.062, 7.034, 22.109], [6.197, 1.787, 22.4], [6.514, 8.57, 16.381], [3.251, 6.914, 17.928], [3.536, 7.033, 23.501], [3.534, 3.534, 23.5], [10.007, 0.138, 19.759], [10.03, 7.033, 21.909], [4.834, 8.784, 23.873], [3.256, 0.191, 17.982], [2.391, 5.284, 23.922], [3.274, 8.88, 16.131], [3.291, 3.565, 18.025], [8.79, 7.034, 23.501], [7.644, 8.79, 23.926], [0.755, 1.785, 20.23], [4.672, 3.524, 19.711], [4.627, 6.6, 14.9], [4.783, 7.034, 21.916], [10.086, 5.282, 23.866], [4.783, 3.534, 21.917], [2.063, 3.536, 22.104], [10.086, 8.779, 23.869], [0.742, 6.984, 18.404], [0.234, 8.794, 20.294], [5.937, 8.783, 20.151], [3.44, 1.852, 19.876], [6.96, 8.834, 18.305], [0.776, 5.242, 20.244], [7.312, 7.038, 22.116], [7.303, 1.66, 18.31], [7.29, 5.406, 18.502], [3.363, 8.787, 19.675], [8.412, 10.192, 18.619], [6.328, 3.568, 18.299], [0.636, 8.478, 16.36], [10.04, 3.567, 15.669], [1.223, 5.466, 16.37], [6.99, 3.051, 11.909], [10.148, 10.496, 15.476], [8.389, 7.421, 18.734], [4.711, 7.511, 16.513], [2.168, 7.148, 14.243], [1.655, 1.707, 16.191], [2.674, 5.9, 11.313], [4.162, 2.424, 12.519], [8.358, 1.838, 16.696], [3.748, 0.711, 15.029], [6.707, 7.531, 13.914], [9.729, 6.572, 14.55], [8.268, 4.991, 12.996], [8.75, 1.986, 19.673], [10.182, 6.712, 16.563]]}, "structure_after_r2SCAN": {"cell_angstrom": [10.5, 10.5, 29.0], "elements": "Si O Si Si Si O O O O Si O O Si O O O O O Si O O Si O O Si Si O Si O Si O O O O Si O O Si O Si O O O Si Si O Si Si Si O Si O O O Si O O O O O O O O Si O O O O O Si O O Hf O Hf O O O O O O Hf O O O Hf Hf O Hf O O Hf Hf Hf O O Hf O Hf O O Hf Hf Hf O Hf O O O Hf O O Hf Hf Hf O O O O O O Hf O O Hf O O O O O O O O O O Hf O O Hf Hf O O O O Ba O Ba Ba O Sc Ba O O O O Ba Ba O O O Sc", "tags": "00001001110001000001110011011001110110111000011011000011100110111100100022121212221221212222211121112112212222112212212112211122222111111211111111111111111111111", "positions_angstrom": [[8.664, 9.329, 6.067], [10.185, 8.838, 6.006], [7.684, 6.596, 5.92], [7.259, 2.282, 8.346], [8.931, 8.409, 10.916], [2.057, 10.131, 5.988], [5.978, 1.662, 7.552], [0.238, 5.68, 12.262], [4.702, 7.452, 11.676], [2.797, 2.368, 8.9], [9.453, 3.037, 5.073], [3.985, 9.291, 7.463], [4.941, 5.082, 6.093], [10.218, 0.243, 9.32], [10.035, 4.465, 7.322], [1.264, 8.725, 8.051], [8.048, 9.364, 7.587], [1.68, 3.224, 8.119], [7.469, 8.053, 8.386], [3.415, 9.537, 12.476], [3.601, 7.282, 9.287], [1.861, 9.972, 12.152], [6.226, 5.941, 5.577], [8.746, 0.332, 5.456], [5.236, 4.36, 8.993], [3.976, 6.461, 10.632], [8.416, 2.32, 7.23], [9.096, 0.83, 10.419], [4.183, 3.174, 9.062], [5.539, 1.998, 6.006], [4.389, 0.881, 5.736], [8.443, 5.15, 16.712], [10.275, 8.173, 10.054], [7.733, 1.317, 9.548], [3.386, 0.126, 6.777], [2.402, 1.954, 10.373], [0.632, 4.854, 9.817], [2.026, 5.938, 5.94], [8.727, 9.963, 11.268], [4.791, 9.138, 11.67], [6.742, 3.696, 9.018], [6.88, 1.986, 5.083], [7.811, 8.13, 5.318], [4.512, 8.522, 8.764], [0.859, 4.606, 8.236], [9.296, 1.994, 11.456], [2.648, 2.287, 11.949], [1.22, 8.806, 6.43], [1.279, 4.938, 11.301], [5.063, 5.272, 10.32], [9.922, 4.499, 5.693], [8.8, 5.603, 5.298], [1.813, 5.718, 7.541], [5.887, 7.891, 8.245], [9.288, 6.035, 12.902], [1.708, 3.628, 12.126], [6.011, 9.591, 12.536], [4.932, 5.23, 7.696], [3.539, 5.602, 5.475], [1.786, 9.729, 10.531], [1.829, 1.042, 12.66], [0.9, 5.006, 5.177], [4.738, 9.501, 10.06], [0.658, 9.388, 9.429], [7.723, 7.955, 9.945], [8.82, 7.439, 12.173], [4.967, 3.49, 5.782], [1.839, 7.519, 5.687], [0.846, 9.17, 13.05], [8.409, 1.913, 5.659], [7.998, 6.759, 7.534], [3.024, 1.074, 8.021], [6.015, 5.19, 22.08], [7.127, 3.44, 21.79], [4.342, 0.02, 19.389], [9.848, -0.062, 21.592], [0.474, 3.432, 17.903], [7.457, 1.691, 23.604], [8.561, 5.018, 19.535], [4.648, 1.688, 23.556], [9.847, 3.433, 21.588], [3.351, -0.063, 23.179], [3.277, 5.165, 19.618], [1.878, -0.063, 21.787], [7.128, -0.058, 21.791], [1.967, 8.756, 17.514], [0.763, 1.687, 22.069], [5.796, 5.201, 19.954], [0.765, 8.687, 22.072], [2.206, 8.688, 23.602], [2.206, 1.69, 23.595], [8.603, 3.438, 23.177], [0.765, 5.186, 22.07], [9.848, 3.437, 19.549], [0.577, -0.055, 17.925], [5.782, 1.666, 19.907], [6.016, 8.692, 22.078], [5.701, 0.053, 17.807], [9.788, 6.831, 19.56], [5.7, 6.781, 17.937], [4.599, -0.06, 21.596], [4.306, 6.899, 19.482], [1.865, 5.113, 18.013], [8.602, -0.06, 23.179], [7.459, 5.189, 23.606], [1.852, 1.732, 17.922], [9.9, 1.688, 23.549], [4.649, 5.189, 23.555], [1.877, 6.937, 21.788], [6.012, 1.691, 22.08], [6.349, 8.453, 16.076], [3.105, 6.802, 17.638], [3.351, 6.937, 23.18], [3.349, 3.437, 23.179], [9.829, 0.054, 19.44], [9.846, 6.936, 21.588], [4.649, 8.687, 23.552], [3.089, 0.099, 17.697], [2.206, 5.187, 23.601], [3.12, 8.77, 15.868], [3.139, 3.462, 17.738], [8.605, 6.938, 23.18], [7.459, 8.694, 23.606], [0.573, 1.7, 19.917], [4.508, 3.418, 19.397], [4.491, 6.424, 14.661], [4.598, 6.938, 21.596], [9.901, 5.186, 23.545], [4.598, 3.438, 21.597], [1.878, 3.439, 21.784], [9.901, 8.683, 23.548], [0.626, 6.902, 18.147], [0.051, 8.706, 19.971], [5.796, 8.682, 19.83], [3.274, 1.749, 19.589], [6.809, 8.721, 17.986], [0.596, 5.149, 19.931], [7.127, 6.941, 21.796], [7.125, 1.541, 17.938], [7.122, 5.28, 18.175], [3.214, 8.682, 19.372], [8.224, 10.099, 18.33], [6.156, 3.454, 17.974], [0.471, 8.38, 16.107], [9.931, 3.471, 15.378], [1.035, 5.396, 16.124], [6.872, 2.894, 11.953], [10.109, 10.429, 15.117], [8.312, 7.323, 18.279], [4.553, 7.391, 16.238], [2.009, 7.025, 14.098], [1.517, 1.617, 15.942], [2.615, 5.878, 11.262], [4.131, 2.388, 12.493], [8.074, 1.703, 16.267], [3.782, 0.642, 15.013], [6.605, 7.33, 13.736], [9.548, 6.492, 14.413], [8.147, 4.934, 12.807], [8.603, 1.919, 19.252], [9.961, 6.644, 16.384]]}, "run_times": ["melt and quench of 2 cells with the learned potential PET-MAD, 64 runs (161 atoms): 2,143 to 4,355 s each on 4 vCPUs (AMD EPYC, Intel Xeon).", "r²SCAN relaxation, 127 runs (161 atoms): 105 to 1,159 s each on 16 vCPUs (AMD EPYC, Intel Xeon).", "HSE06 single point, 4 runs (161 atoms): 403 to 1,160 s each on 16 vCPUs (AMD EPYC, Intel Xeon)."]}